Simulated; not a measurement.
{"formula": "Eu3Pd4P4", "space_group": "Pmmm", "property": "Bader charges", "method": {"name": "r²SCAN, with Bader's analysis of the density", "program": "our DFT code", "known_error": "In our tests on over 100 crystals, our DFT code's and VASP's mean charges of an element differed by 0.01 e in the median, and by about 0.3 e at most, in perchlorates, where our DFT code's match a calculation with all the electrons."}, "notes": ["Sites are numbered by element in the order of the structure's list, and are given only where an element's atoms differ by 0.05 e or more.", "A Bader charge is not an oxidation state: in a salt it's usually smaller, and in an alloy it also counts how the atoms share the space.", "Our own script averages the atoms' charges, and gives any maximum of the density on a bond between two like atoms of a non-metal or metalloid to those atoms.", "Electrons between the atoms, as in an electride, count as an atom's unless the density has a maximum there.", "The remaining notes are on the crystal's structure and ground state.", "r²SCAN puts Eu's filled 4f levels too high, which narrows the gap of a compound of divalent Eu or closes it, and its volume can be 5% too small. It also binds trivalent Eu too weakly, by about 0.6 eV for each Eu atom beyond its usual error, in our test against measurement.", "r²SCAN can choose the wrong magnetic order in a metal."], "caution": "The crystal's structure or ground state is in some doubt; see the notes after the results.", "values": {"mean_charges_e": {"Eu": 1.44, "Pd": -0.4, "P": -0.69}, "charges_of_unlike_sites_e": {"Pd1": -0.2, "Pd2": -0.21, "Pd3": -0.59, "P1": -0.6, "P2": -0.77}, "mean_basin_volumes_Å3": {"Eu": 18.4, "Pd": 19.2, "P": 19.2}}, "structure": {"cell": {"a": 4.116, "b": 4.144, "c": 12.233}, "sites": [["Eu", "1a", 0, 0, 0], ["Eu", "2r", 0, 0.5, 0.2955], ["Pd", "1c", 0, 0, 0.5], ["Pd", "1h", 0.5, 0.5, 0.5], ["Pd", "2s", 0.5, 0, 0.1892], ["P", "2s", 0.5, 0, 0.3837], ["P", "2t", 0.5, 0.5, 0.0937]], "relaxed_in": "r²SCAN", "starting_structure": "a guess, made by putting other elements into another crystal's structure, and relaxing or resizing it with learned potentials"}, "ground_state": {"method": "r²SCAN", "program": "our DFT code", "energy_above_hull_meV_per_atom": 0, "magnetic_order": "ferromagnetic", "kind_of_order_is_decided_in_this_method": false}, "notes_on_the_results": {"notes": ["The remaining notes are on the crystal's structure and ground state.", "The magnetic order is undecided, since the lowest states are too close to rank with confidence."]}, "run_times": {"this_property": ["Our DFT code, r²SCAN single point with Bader charges (11 atoms, 384 k-points, spin-polarised): 75 s on 16 vCPUs (Intel Xeon)."]}}